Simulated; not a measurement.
{"formula": "KRaGdWO6", "space_group": "F-43m", "property": "barrier to an ion's migration", "of": {"ion": "O", "charge": -2, "mechanism": "interstitial", "path": "the easiest that leads in all three directions"}, "method": {"name": "r²SCAN in a supercell, on paths from nudged elastic bands in the learned potential PET-MAD", "program": "The DFT code, with UPET 0.3.1 and ASE 3.30 for the paths", "known_error": "For insulators' own interstitials we have compared only four barriers with measurements, and plain r²SCAN was 0.2 to 0.4 eV too low for F in three fluorites, and 0.06 for Ag in AgBr; the highest of those barriers is about 1.0 eV; none of those tests was on a magnet."}, "notes": ["The barrier is the least energy, above the lowest form of one isolated interstitial, at which the hops that were found join into one network in three directions. The energy to make the interstitial, its binding to other defects, and zero-point motion are left out.", "The potential's own figures and the hops' lengths come from structures that the learned potential PET-MAD relaxed and DFT didn't. The potential was trained on r²SCAN, and has no notion of charge.", "The search follows a limited number of forms and hops, and can miss a lower path.", "Fixed settings of the search for hops, unless a run says otherwise: BFGS relaxes the defect's forms to 0.015 eV/Å or for 150 steps, whichever comes first. Each hop is first relaxed halfway along, in up to 5 of the roomiest ways past the atoms in between. Only hops that may bear on a barrier, and a few more, get a band, by one of those ways. Another way gets one only if its middle lies below that band's top, so a lower way can be missed. A band starts with 5 to 9 images between its ends, and has springs of 1 eV/Å² and the improved tangent. FIRE moves it to 0.3 eV/Å or for 25 steps, and then, with its top image climbing and looser limits for the others, to 0.04 eV/Å or for 80 steps. A band that passes a resting place is split there. A top image that hasn't settled is then moved on its own, by BFGS. A hop is given up if its ends relax to other places, if over 0.12 eV/Å is left on its top image, or if an atom jumps over 2.2 Å between images. In a larger cell BFGS relaxes each form and saddle to 0.01 eV/Å or for 110 steps, with a saddle kept from moving along its unstable mode, or along its band if none is found. It counts as lost there if its fastest atom's distance to one of its 4 nearest neighbours changes by over 0.3 Å. Any band still running 120 minutes into the search is stopped, and so is any relaxation at 180 minutes.", "Fixed settings of the denser bands in PET-MAD: up to 12 hops that still have no saddle, and may decide the easiest path or the barrier that was asked for, get such bands from two starts, and keep the lower. Those have 7 to 35 images between their ends, whatever number the run has set, and springs of 5 eV/Å². FIRE moves them whole for up to 250 steps, and only then do their top images climb, by BFGS. They are given up 220 minutes into the search, and in this potential the search's other two limits on time are 180 minutes longer than usual.", "Fixed settings of DFT's correction of a hop: it takes up to 10 quasi-Newton steps, which start from the potential's force constants and move no atom over 0.2 Å. They end once the next is predicted to change the energy by under 0.02 eV, or 0.06 after the last that is allowed, and that change is added. A saddle whose first forces reach 0.15 eV/Å (rms) is also tested by a step off it, if any step is left.", "The values leave out spin–orbit coupling.", "The remaining notes are on the crystal's structure and ground state.", "Nearly all the compounds of Ra from which the hull is built are copies of like elements' compounds, so a missing competing phase is likelier than usual.", "The gap in r²SCAN is typically 20 to 30% too narrow, by our tests.", "r²SCAN can choose the wrong magnetic order, or give one to a crystal that really has none."], "caution": "Some of these results are doubtful; see the notes after them.", "values": {"barrier_in_all_three_directions_eV": 1.26, "hops_calculated_in_DFT": [{"between": "two like forms of the interstitial", "atoms_move_by_Å": [2.52, 1.17, 1.03], "saddle_above_the_lowest_form_eV": 0.74}, {"between": "two like forms of the interstitial", "atoms_move_by_Å": [2.12, 1.17, 1.03], "saddle_above_the_lowest_form_eV": 1.26}, {"between": "two like forms of the interstitial", "atoms_move_by_Å": [1.75, 1.03, 1.03], "saddle_above_the_lowest_form_eV": 1.26}, {"between": "two like forms of the interstitial", "atoms_move_by_Å": [2.92, 1.03, 1.03], "saddle_above_the_lowest_form_eV": 1.49}], "neighbours_of_the_ion_that_moves_farthest": {"at_the_limiting_saddle": "1 Gd at 2.08 Å and 1 K at 2.41 Å", "nearest_other_atom_there": "Ra at 2.43 Å", "nearest_Gd_there_had_they_not_moved": "2.48 Å"}, "by_the_learned_potential_alone": {"barrier_in_all_three_directions_without_size_correction_eV": null, "energies_along_the_limiting_hop_without_size_correction_eV": [0.02, 0.18, 0.75, 1.05, 0.56, 0.16, 0.04], "limiting_hop_bows_by_Å": 0.3}}, "structure": {"cell": {"a": 8.445}, "sites": [["K", "4a", 0, 0, 0], ["Ra", "4b", 0.5, 0.5, 0.5], ["Gd", "4c", 0.25, 0.25, 0.25], ["W", "4d", 0.75, 0.75, 0.75], ["O", "24g", 0.5215, 0.25, 0.25]], "relaxed_in": "r²SCAN", "starting_structure": "a guess, made by putting other elements into another crystal's structure, with its cell estimated from like compounds, by learned potentials and a fit to DFT's volumes"}, "ground_state": {"method": "r²SCAN", "program": "dft", "energy_above_hull_meV_per_atom": 0, "magnetic_order": "ferromagnetic", "kind_of_order_is_decided_in_this_method": false}, "notes_on_the_results": {"notes": ["The supercell has 80 atoms and repeats every 11.9 Å, with the crystal's lattice held. The interstitial is made by adding O²⁻, against a uniform background charge, so no polaron goes with it.", "In PET-MAD the perfect supercell is slightly unstable: relaxed from small random shifts, its atoms end up to 0.19 Å from their sites, and its energy falls by 1.2 meV per atom, or 0.10 eV in all. The hops are those of the distorted supercell, with one of each kind standing for the rest, though sites that should be alike differ by 0.03 eV.", "As the potential relaxes it in this supercell, without DFT, the interstitial is a pair of O atoms 2.18 Å apart, in place of one on a site of O.", "The barrier isn't corrected for the strain between the defect and its periodic copies, which is often worth 0.1 eV. The potential's correction, from a cell of 320 atoms (16.9 Å), wasn't applied, since the potential misses r²SCAN's energy for a form or saddle here by over 0.2 eV. With the larger cell's energies, the potential's own barrier would go from 0.86 to 0.80 eV. No elastic band was run there, and its forms and saddles were only relaxed again, so one of them may have turned into another.", "The supercell's net moment is 56.0 μB with the interstitial at rest, and 56.0 at the saddle. Each was started from one pattern of spins, and other states of the spins or orbitals, which weren't searched, could shift the barrier.", "PET-MAD learned from calculations without spin, so its routes and energies leave out the effect of any moments.", "Only PET-MAD knows all of this crystal's elements, and by itself it can be far off for such open shells: in our tests its volumes were often 5% from DFT's, and sometimes over 13%.", "On the potential's interstitial and saddle, r²SCAN found forces of 0.25 eV/Å (rms). Relaxing them in r²SCAN moved atoms by up to 0.55 Å. That took 2 steps for the interstitial and 9 steps for the saddle.", "Of 8 candidate hops, the potential has a finished band for 6. With no correction for the cell's size, it has the limiting hop's top at 1.05 eV. The lowest hops that this calculation left to the potential are one in which 3 atoms move together, by 1.03, 1.03 and 0.94 Å, with its top at 0.15 eV; one in which the interstitial only turns in place, 2 atoms moving by 1.62 and 1.30 Å, at 1.34 eV. Those with no finished band include one in which 3 atoms move, by 2.11, 1.17 and 1.03 Å, whose roughly relaxed middle lies at 1.12 eV.", "The easiest path takes 1.26 eV, by a calculation that rests partly on structures which only the potential relaxed.", "The potential's own barrier has no value, since the potential by itself can be far off for these elements. Taken as they stand, its energies give 0.86 eV in this supercell.", "No second potential knows these elements, so none checks the first.", "The remaining notes are on the crystal's structure and ground state.", "The magnetic order is undecided, since the lowest states are too close to rank with confidence.", "The gap depends on the order: in r²SCAN and on the same k-points, another state, with opposed spins and no net moment, has a gap that is 0.08 eV wider."]}, "run_times": {"this_property": ["The learned potential PET-MAD, relaxations and nudged elastic bands for an interstitial's hops (81 atoms, at least 6 paths, minima and saddles relaxed again with 321 atoms): 20 min on 16 vCPUs (AMD EPYC).", "The learned potential PET-MAD, finite-difference Hessian to precondition DFT's steps, 5 runs (81 atoms): 71 to 92 s each on 4 vCPUs, summing to 7.1 min.", "r²SCAN single point, 33 runs (81 atoms, 1 k-point, spin-polarised, charged cell): 78 s to 89 min each on 16 vCPUs, summing to 3.9 h.", "Together these used 68 vCPU-hours."]}}